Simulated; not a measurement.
{"formula": "CaSc2O4", "space_group": "Fd-3m", "property": "electric field gradients and quadrupole couplings", "method": {"name": "r²SCAN", "program": "dft", "known_error": "In our tests on 74 crystals, 83 quadrupole couplings of various elements lay typically 10% from the measured ones, and within 25% four times in five, though small ones can be far off."}, "notes": ["The gradients are for atoms at rest. Vzz is the tensor's principal value of largest size. A coupling is the size of eQVzz/h, for the isotope's tabulated quadrupole moment Q (Stone, IAEA, INDC(NDS)-0833, 2021).", "The remaining notes are on the crystal's structure and ground state.", "The gap in r²SCAN is typically 20 to 30% too narrow, by our tests."], "values": {"sites": {"Ca": {"Vzz_1e21_V_per_m2": 0.0}, "Sc": {"Vzz_1e21_V_per_m2": -3.42, "asymmetry": 0.0, "Vzz_axis": "along ⟨111⟩", "isotope": "45Sc", "quadrupole_coupling_size_MHz": 18.2, "highest_NQR_line_MHz": 3.89}, "O": {"Vzz_1e21_V_per_m2": -1.81, "asymmetry": 0.0, "isotope": "17O", "quadrupole_coupling_size_MHz": 1.12, "highest_NQR_line_MHz": 0.336}}}, "structure": {"origin_choice": 2, "cell": {"a": 9.068}, "sites": [["Ca", "8a", 0.125, 0.125, 0.125], ["Sc", "16d", 0.5, 0.5, 0.5], ["O", "32e", 0.2662, 0.2662, 0.2662]], "relaxed_in": "r²SCAN", "starting_structure": "a calculated one from the Open Quantum Materials Database"}, "ground_state": {"method": "r²SCAN", "program": "dft", "energy_above_hull_meV_per_atom": 25, "magnetic_order": "none"}, "notes_on_the_results": {"notes": ["Among the atoms of Sc, Vzz lies along 4 different directions.", "The remaining notes are on the crystal's structure and ground state.", "The crystal lies 25 meV per atom above another structure of this formula, a measured one (COD 1528585) in space group Pnma."]}, "run_times": {"this_property": ["r²SCAN single point with electric field gradients (14 atoms, 6×6×6 k-mesh): 4 s on 4 vCPUs (AMD EPYC)."]}}